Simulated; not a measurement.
{"formula": "C2H9MnNO7P2", "space_group": "Cc", "property": "magnetic ground state among collinear orders", "method": {"name": "r²SCAN+U+rVV10 (U = 1.7 eV on Mn)", "program": "dft", "known_error": "On oxides and halides with a U in our tests, it told rightly whether a magnet has a net moment or is an antiferromagnet in 158 of 184, missed measured ordered moments by 0.3 μB on average, and gave an order to 10 of 11 that really have none. Its competing phases and elements may have used any of our builds. Put on one zero, their energies agreed within 0.13 meV per atom in nine of ten, but about one magnetic run in fifty ended in another state."}, "notes": ["The moments are spins alone, and a site's is that within a sphere whose radius is about 0.4 of its atom's shortest bond.", "In our tests on oxides of divalent Mn or Ni, the gap in r²SCAN with a U was mostly too narrow, by up to 1.8 eV."], "caution": "Some of these results are doubtful; see the notes after them.", "values": {"magnetic_order": "antiferromagnetic", "kind_of_order_is_decided_in_this_method": true, "net_moment_μB_per_formula_unit": 0.0, "site_moments_μB": {"Mn": [4.24, -4.24]}, "list_of_orders": [{"order": "the ground state's order (spins opposed in half of the Mn–Mn pairs at 5.52 Å and all at 6.49 Å)", "energy_meV_per_magnetic_atom": -1.1}, {"order": "spins opposed in all of the Mn–Mn pairs at 5.52 Å and all at 6.49 Å", "energy_meV_per_magnetic_atom": -0.7}, {"order": "spins opposed in none of the Mn–Mn pairs at 5.52 Å and all at 6.49 Å", "energy_meV_per_magnetic_atom": -0.7}, {"order": "spins opposed in half of the Mn–Mn pairs at 5.52 Å and none at 6.49 Å", "energy_meV_per_magnetic_atom": -0.4}, {"order": "parallel spins", "energy_meV_per_magnetic_atom": 0}]}, "structure": {"cell": {"a": 6.696, "b": 8.768, "c": 12.903, "beta": 95.43}, "sites": [["N", "4a", 0.0035, 0.2355, 0.0003], ["H", "4a", 0.0282, 0.2159, 0.9222], ["H", "4a", 0.096, 0.3251, 0.0239], ["H", "4a", 0.1457, 0.1339, 0.777], ["H", "4a", 0.2125, 0.0691, 0.0421], ["H", "4a", 0.2701, 0.1223, 0.4456], ["H", "4a", 0.2817, 0.1623, 0.5812], ["H", "4a", 0.4165, 0.2927, 0.8689], ["H", "4a", 0.4189, 0.3091, 0.2582], ["H", "4a", 0.4601, 0.4925, 0.5464], ["Mn", "4a", 0.1028, 0.4615, 0.743], ["C", "4a", 0.0659, 0.1004, 0.0648], ["C", "4a", 0.2944, 0.2117, 0.5044], ["P", "4a", 0.0999, 0.3568, 0.4794], ["P", "4a", 0.1094, 0.8563, 0.7036], ["O", "4a", 0.0537, 0.2178, 0.7922], ["O", "4a", 0.0534, 0.4271, 0.5805], ["O", "4a", 0.1608, 0.469, 0.4004], ["O", "4a", 0.1865, 0.3079, 0.2052], ["O", "4a", 0.2696, 0.0296, 0.2465], ["O", "4a", 0.4123, 0.2431, 0.9393], ["O", "4a", 0.4148, 0.3729, 0.7553]], "relaxed_in": "r²SCAN+U+rVV10 (U = 1.7 eV on Mn)", "starting_structure": "a measured one from the Crystallography Open Database"}, "ground_state": {"method": "r²SCAN+U+rVV10", "program": "dft", "energy_above_hull_meV_per_atom": 96}, "notes_on_the_results": {"notes": ["By their coarse meshes of k-points, the list's energies can be several meV off.", "Spins are opposed in half of the Mn–Mn pairs at 5.52 Å and in all at 6.49 Å. The spins form alternating (1 1 −2) layers, 4.3 Å apart.", "This is the lowest state found from eight collinear starts. The list's distances and energies, per Mn, are from rougher runs with fewer k-points, on the structure relaxed from parallel spins. With the full k-points, and relaxed only where that promised a gain, this state lies 1.1 meV per Mn below parallel spins. Relaxing this order promised next to no gain, so its structure is the one to which the parallel start relaxed. The list leaves out further states, from −0.3 up."]}}